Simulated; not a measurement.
{"formula": "Li2Co3F8", "space_group": "C2/m", "property": "refractive index and optical absorption", "method": {"name": "r²SCAN+U by independent particles, moved to HSE06's gap, without excitons, local fields, phonons or spin–orbit coupling", "program": "dft", "known_error": "We have no test on magnets, and in our tests on 54 other crystals with direct gaps over 1.2 eV, it missed the refractive index measured below the gap by 3% on average."}, "notes": ["In a magnet one shift for all transitions is crude, and those within an ion's own shell, which colour many such crystals, are missing.", "The onsets share the error of HSE06's gap. In our tests on 44 magnetic insulators of 3d metals, HSE06 missed the measured gap, mostly an edge of absorption, by 0.7 eV on average, and was usually too wide.", "Coordinates of k are in the reciprocal axes of the conventional cell.", "The remaining notes are on the crystal's structure and ground state.", "In our tests on five chlorides and bromides, the gap in r²SCAN with a U was up to 1.5 eV too narrow. We have tested no fluoride, whose gap may be several eV too narrow.", "r²SCAN+U can choose the wrong magnetic order, or give one to a crystal that really has none."], "caution": "Some of these results are doubtful; see the notes after them.", "values": {"refractive_index_at_long_wavelengths": 1.48, "electronic_permittivity": 2.19, "refractive_index_at_589_nm": 1.49, "refractive_index_at_589_nm_by_polarisation": {"nearly perpendicular to the bc plane": 1.47, "at 5° from c": 1.5, "along b": 1.5}, "birefringence_at_long_wavelengths": 0.035, "birefringence_at_589_nm": 0.038, "abbe_number": 70, "onset_of_direct_absorption_at_1_per_μm_eV": 4.91, "onset_above_band_gap_eV": 0.14, "onset_of_direct_absorption_at_10_per_μm_eV": 8.37, "direct_absorption_at_589_nm_per_μm": 0, "efficiency_of_an_ideal_solar_cell_0.5_μm_thick_by_direct_absorption_percent": 0.0}, "structure": {"cell": {"a": 9.558, "b": 5.981, "c": 5.296, "beta": 98.62}, "sites": [["Li", "4i", 0.3025, 0, 0.9373], ["Co", "2a", 0, 0, 0], ["Co", "4h", 0, 0.2563, 0.5], ["F", "4i", 0.1072, 0, 0.3588], ["F", "4i", 0.393, 0, 0.6482], ["F", "8j", 0.1235, 0.2334, 0.8582]], "relaxed_in": "r²SCAN+U (U = 2.3 eV on Co)", "starting_structure": "a calculated one from the Alexandria database"}, "ground_state": {"method": "r²SCAN+U", "program": "dft", "energy_above_hull_meV_per_atom": 60, "magnetic_order": "ferromagnetic", "kind_of_order_is_decided_in_this_method": false}, "notes_on_the_results": {"notes": ["Every transition is moved up by 0.99 eV, which makes the least direct gap 4.76 eV, as in HSE06. That is also its band gap.", "The transition across r²SCAN+U's least direct gap, at the zone-boundary point k = (0, 0, 0.5), is forbidden or nearly so: its Kane energy 2|p|²/m is under 0.01 eV. No transition at that point up to 3.0 eV higher has a mean Kane energy of 1 eV.", "Some polarisation reaches 1 per μm at 4.86 eV, but from 5.52 to 6.02 eV none does, and only at 6.27 eV do they all. The first polarisation lies nearly perpendicular to the ab plane and the last at 43° from a, 51° apart. In between, the strongest absorption falls back to 0.00 per μm, at 5.68 eV.", "Up to 12 eV, the mean ε₂, smoothed by 0.1 eV, has peaks of 0.13 at 5.0 eV, 2.3 at 9.9 eV and 1.6 at 11.1 eV.", "A weaker band lies below the main absorption, and the onset at 1 per μm may be either's.", "The remaining notes are on the crystal's structure and ground state.", "The magnetic order is undecided, since the lowest states are too close to rank with confidence."]}, "run_times": {"this_property": ["HSE06 single point with band energies (13 atoms, 48 k-points, bands at 4 k-points, spin-polarised): 56 s on 16 vCPUs (Intel Xeon).", "r²SCAN+U single point with independent-particle optics (13 atoms, 288 k-points, 144-point k-mesh for the optics, 111 bands, k·p interpolation between the k-points, spin-polarised): 75 s on 16 vCPUs (Intel Xeon).", "r²SCAN+U single point with independent-particle optics (13 atoms, 288 k-points, 1 k-point for the optics, 37 empty bands, spin-polarised): 53 s on 16 vCPUs (Intel Xeon).", "Together these used 49 vCPU-minutes."]}}